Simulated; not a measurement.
{"series": "1.34 guests per nm² at the asymmetric 52.2° boundary (3 -4 0)/(2 -11 10) (Σ75) of Mo (bcc)", "what_changes": "the guest", "about": "These values are gathered from the members' own records, and the series may have further members that aren't given here. A pair of members is compared in the methods that have both. The methods disagree on it if two put it in opposite orders, each by more than any stated margin, and it's otherwise too close to tell if one is within that margin. Signs are counted likewise. A percentage is null where the mean size is within the margin. Agreement between methods doesn't show that they're right.", "quantities": [{"quantity": "the added specific resistance at 300 K, in fΩ m²", "methods_and_checks": ["Plane-wave DFT, of one flat boundary in a small repeat, which r²SCAN relaxed from learned potentials' proposals. Clean, it has about 0.94 fΩ m² in r²SCAN. A resistance is from the Landauer transmission, and leaves out the perfect crystals' ballistic one. We found no usable measurement of what a known amount of an impurity adds to a boundary's resistance. On elemental metals' clean boundaries this method missed its lab check, as in earlier studies, since real polycrystals resisted up to several times as much. These energies haven't been compared with measurements."], "members": [{"member": "C", "r²SCAN": 0.044, "PBEsol": 0.04, "LAK": 0.047}, {"member": "Cl", "note": "The host has changed its form, which the added resistance includes. With the guests taken out again, r²SCAN relaxes it to 2.63 eV a repeat above the clean form, where it has 0.947 fΩ m² against the clean form's 0.945. Fewer than two of the independent searches ended on a form that r²SCAN puts within 0.03 J/m² of this one, so a lower one may well exist.", "r²SCAN": 0.05, "PBEsol": 0.044, "LAK": 0.056}, {"member": "F", "r²SCAN": 0.085, "PBEsol": 0.078, "LAK": 0.09}, {"member": "H", "r²SCAN": 0.012, "PBEsol": 0.012, "LAK": 0.012}, {"member": "N", "r²SCAN": 0.062, "PBEsol": 0.059, "LAK": 0.064}, {"member": "O", "r²SCAN": 0.056, "PBEsol": 0.05, "LAK": 0.059}, {"member": "S", "r²SCAN": 0.06, "PBEsol": 0.053, "LAK": 0.069}], "agreement": {"margin": 0.01, "all methods": {"on_each_member's_sign": {"agree": 7, "disagree": 0}, "on_each_pair's_order": {"agree": 13, "disagree": 0, "too_close_to_tell": 8}}, "PBEsol against r²SCAN": {"on_each_member's_sign": {"agree": 7, "disagree": 0}, "on_each_pair's_order": {"agree": 14, "disagree": 0, "too_close_to_tell": 7}, "mean_difference": -0.00471, "mean_absolute_difference_as_percent_of_the_mean_size": 8.9, "mean_absolute_difference_in_changes_between_members_as_percent_of_their_mean_size": 11.7}, "LAK against r²SCAN": {"on_each_member's_sign": {"agree": 7, "disagree": 0}, "on_each_pair's_order": {"agree": 14, "disagree": 0, "too_close_to_tell": 7}, "mean_difference": 0.004, "mean_absolute_difference_as_percent_of_the_mean_size": 7.6, "mean_absolute_difference_in_changes_between_members_as_percent_of_their_mean_size": 14.0}}}, {"quantity": "the segregation energy from the bulk, in eV for each guest, which favours the boundary if negative", "methods_and_checks": ["Plane-wave DFT, of one flat boundary in a small repeat, which r²SCAN relaxed from learned potentials' proposals. Clean, it has about 0.94 fΩ m² in r²SCAN. A resistance is from the Landauer transmission, and leaves out the perfect crystals' ballistic one. We found no usable measurement of what a known amount of an impurity adds to a boundary's resistance. On elemental metals' clean boundaries this method missed its lab check, as in earlier studies, since real polycrystals resisted up to several times as much. These energies haven't been compared with measurements."], "members": [{"member": "C", "r²SCAN": -2.29, "PBEsol": -2.31, "RPBE": -2.04}, {"member": "Cl", "note": "The host has changed its form, which the added resistance includes. With the guests taken out again, r²SCAN relaxes it to 2.63 eV a repeat above the clean form, where it has 0.947 fΩ m² against the clean form's 0.945. Fewer than two of the independent searches ended on a form that r²SCAN puts within 0.03 J/m² of this one, so a lower one may well exist.", "r²SCAN": -2.98, "PBEsol": -2.58, "RPBE": -2.66}, {"member": "F", "r²SCAN": -3.24, "PBEsol": -3.06, "RPBE": -2.91}, {"member": "H", "r²SCAN": -0.91, "PBEsol": -0.96, "RPBE": -0.86}, {"member": "N", "r²SCAN": -2.13, "PBEsol": -2.11, "RPBE": -1.97}, {"member": "O", "r²SCAN": -2.73, "PBEsol": -2.68, "RPBE": -2.56}, {"member": "S", "r²SCAN": -3.03, "PBEsol": -2.75, "RPBE": -2.68}], "agreement": {"margin": 0.1, "all methods": {"on_each_member's_sign": {"agree": 7, "disagree": 0}, "on_each_pair's_order": {"agree": 17, "disagree": 0, "too_close_to_tell": 4}}, "PBEsol against r²SCAN": {"on_each_member's_sign": {"agree": 7, "disagree": 0}, "on_each_pair's_order": {"agree": 18, "disagree": 0, "too_close_to_tell": 3}, "mean_difference": 0.123, "mean_absolute_difference_as_percent_of_the_mean_size": 5.8, "mean_absolute_difference_in_changes_between_members_as_percent_of_their_mean_size": 22.3}, "RPBE against r²SCAN": {"on_each_member's_sign": {"agree": 7, "disagree": 0}, "on_each_pair's_order": {"agree": 18, "disagree": 0, "too_close_to_tell": 3}, "mean_difference": 0.233, "mean_absolute_difference_as_percent_of_the_mean_size": 9.4, "mean_absolute_difference_in_changes_between_members_as_percent_of_their_mean_size": 14.7}}}]}